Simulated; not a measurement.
{"formula": "CaSO4·2H2O", "space_group": "C2/c", "property": "orbital make-up of the electronic states", "method": {"name": "r²SCAN+rVV10, with Löwdin's projections of the states", "program": "our DFT code", "known_error": "In our tests on 61 crystals, our DFT code and VASP agreed within 0.05 eV on a centre and 1 point on a share nine times in ten, but another choice of orbitals often changes a share by 10 to 60% of itself, and typically moves a centre by 0.1 eV, or by 0.3 for an early metal's d and 0.7 for a metal's p."}, "notes": ["Our DFT code projects the states on free atoms' orbitals, made orthogonal by Löwdin's method, and our own script averages over energy, so counts and shares are approximate.", "A shell's centre is the mean energy of the middle 80% of its filled states, over all its element's atoms, and its marks are the means around their 10% and 90% points. Its count includes its share of the bonds, so a formally empty shell has one too.", "What a shell has below the lowest energy that is counted, as in the 2s bands of N, O and F, is left out, so its count can be short.", "Energies are from the valence-band top, and states are counted down to −12 eV. A shell may have gaps between its marks, so its centre is a mean and needn't be a level. Weight in a distant band can pull a mark far out, and the centre too.", "The shares of the highest filled and the lowest empty state are means over any states that are degenerate with them. Those within 0.3 eV can differ, since a flatter band nearby can outweigh that state.", "The empty d shell of Ca is projected on for the shares, and not for the counts.", "The d shell of Ca is wide enough to take in part of the neighbours' states, so its weight in the filled states can be too high.", "The remaining notes are on the crystal's structure and ground state.", "The gap in r²SCAN+rVV10 is typically 20 to 30% too narrow, by our tests."], "caution": "Some of these results are doubtful; see the notes after them.", "structure": {"cell": {"a": 5.602, "b": 15.268, "c": 6.236, "beta": 116.23}, "sites": [["Ca", "4e", 0, 0.174, 0.25], ["H", "8f", -0.0216, 0.4248, 0.0391], ["H", "8f", 0.2455, 0.4975, 0.5171], ["S", "4e", 0, 0.8303, 0.25], ["O", "8f", 0.1502, 0.2259, 0.6576], ["O", "8f", 0.1842, 0.1157, 0.9531], ["O", "8f", 0.2112, 0.4352, 0.521]], "relaxed_in": "r²SCAN+rVV10", "starting_structure": "a calculated one from the Materials Project"}, "values": {"filled_shells": {"H 1s": {"electrons_per_atom": 0.3, "centre_eV": -6.85, "lower_mark_eV": -8.0, "upper_mark_eV": -3.9}, "S 3p": {"electrons_per_atom": 1.2, "centre_eV": -5.77, "lower_mark_eV": -6.4, "upper_mark_eV": -4.0}, "O 2p": {"electrons_per_atom": 5.0, "centre_eV": -2.78, "lower_mark_eV": -6.8, "upper_mark_eV": -0.3}}, "shares_within_0.3_eV_of_the_valence_band_top_percent": {"O 2p": 98, "Ca 3d": 1, "the rest": 1}, "shares_within_0.3_eV_of_the_conduction_band_bottom_percent": {"H 1s": 28, "O 2p": 5, "Ca 3d": 1, "the rest": 65}, "shares_of_the_highest_filled_state_percent": {"O 2p": 99, "the rest": 1}, "shares_of_the_lowest_empty_state_percent": {"H 1s": 27, "O 2p": 4, "Ca 3d": 1, "the rest": 68}}, "ground_state": {"method": "r²SCAN+rVV10", "program": "our DFT code", "energy_above_hull_meV_per_atom": 19, "magnetic_order": "none"}, "notes_on_the_results": {"notes": ["The rest of the states lies in shells that aren't named, such as most elements' outer s, or in no orbital, as between the atoms. At the conduction-band bottom it is so large that the named shells are a poor description. Most metals' empty p shells aren't projected on, so their neighbours' counts and shares take in part of that weight.", "The remaining notes are on the crystal's structure and ground state.", "Another structure of this formula, a measured one (COD 2300258) in space group C2/c too but with its atoms arranged differently, lies 17 meV per atom below the crystal."]}, "run_times": {"this_property": ["Our DFT code, r²SCAN+rVV10 single point with density of states, 2 runs (24 atoms, 180 k-points, 1,440-point k-mesh for the density of states): 42 to 47 s each on 16 vCPUs (AMD EPYC).", "Of these, the runs added for the analysis of the shells (methods run: r²SCAN+rVV10) used 13 vCPU-minutes.", "Of these, the runs added for the analysis of the band edges (methods run: r²SCAN+rVV10) used 11 vCPU-minutes.", "A calculation may also rest on runs that weren't added for it."]}}